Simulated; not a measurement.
{"material": "amorphous SiO₂/largely crystalline HfO₂ with an oxide layer of Yb", "family": "dipole layers between amorphous silica and largely crystalline hafnia", "design": {"dopant": "Yb", "codopant": null, "share": 50}, "added_cations_1e14_per_cm2": {"Yb": 7.26}, "method": "Learned potentials made this structure. NEP89 quenched the two films, and PET-MAD relaxed them, and then, with every mass set to 25 u, melted the middle of the stack at 5000 K, held it at 3200 K for 4.5 ps, cooled it to 1400 K in 9 ps and then to 100 K, and relaxed it. r²SCAN in VASP at 420 eV (PAW, Γ point, dipole correction) then relaxed it for up to 12 steps, towards 0.12 eV/Å. Atoms tagged 0 stayed where the potentials put them, and those tagged 2 moved as one body. A threshold shift is the vacuum step of a blank, which is the same stack with a layer of HfO₂, less this stack's. The learned potential is poor for open 4f shells, so it melted Lu in place of Yb, and only the DFT relaxation tells the two apart. There Yb is trivalent, with its 4f electrons held in the core, so their levels are left out of the gap. Our DFT code has no PAW file of Eu, Gd or Yb with 4f in the core, so VASP calculated these cells. The undoped ones are our DFT code's.", "check_against_measurements": "This method missed its check: for six elements, differences between mean shifts were 0.32 V off, where 0.25 was allowed and predicting no change gives 0.44. That supports a large change's direction, and not its size. The other quantities are unchecked. No measured shift was compared for Yb.", "limits": "There is no silicon channel, gate metal or fixed charge, and the layer was put at the interface by hand. The potentials have no explicit long-range electrostatics. PET-MAD's energies favour large dipoles more than r²SCAN's do, so it probably exaggerates differences between layers. The slab's free faces can set its gap. The melt's height is fixed by an assumed volume for each oxide, which the added thickness mostly repeats.", "note": "This is one small glass. Its step scatters from glass to glass by 0.6 to 1.2 V, depending on the layer, so only the mean of many is a prediction. A state's shares are of its weight inside VASP's PAW spheres, and another division would give other shares.", "zero_of_the_shifts": "The blank only adds HfO₂ to HfO₂, which should shift nothing, yet its vacuum step lies 0.26 ± 0.05 V from that of the stack with no layer, for an unknown cause. So the zero of these shifts is unsure by about that much, and those from the blank were mostly more negative than the measured ones.", "threshold_shift_of_all_cells_V": {"mean": -0.272, "standard_error": 0.088, "cells": 127, "mean_from_the_stack_with_no_layer": -0.004}, "r2SCAN": {"vacuum_step_hafnia_less_silica_eV": -0.968, "slab_gap_eV": 4.155, "highest_filled_state_shares": {"O": 0.91, "Si": 0.0, "Hf": 0.05, "Yb": 0.04}, "lowest_empty_state_shares": {"O": 0.14, "Si": 0.0, "Hf": 0.86, "Yb": 0.0}, "threshold_shift_V": -0.886, "largest_force_left_eV_per_angstrom": 0.194, "dopants": {"Yb": {"effective_coordination_number": 5.1, "oxygen_bond_angstrom": 2.194, "share_of_its_oxygens_on_Si": 0.31, "share_of_its_oxygens_on_Hf": 0.66}}, "Si_O_Si_bridges": 44, "oxygens_on_one_Si": 8, "O_O_bonds": 0}, "structure_from_the_learned_potentials": {"cell_angstrom": [10.5, 10.5, 29.0], "elements": "O O O O O O O O O O Si O O Si O Si O Si Si Si O O Si O Si Si O O O O O O O O O Si Si Si Si O O O O Si Si Si Si O O O O O O Si O Si Si Si O Si Si O O O Si O O O O O O O Hf O O Hf O O O Hf Hf O Hf O Hf Hf Hf Hf O Hf O O Hf O O O Hf Hf Hf O O O O O O O O O O O O Hf Hf O Hf Hf O O O Hf O O Hf O O O O O Hf O O O O O O Hf O O Hf O O O O Hf O Yb O O O Yb Yb O Yb O O O Yb O Yb Yb O Yb O O", "tags": "00000010100110011001011100111000000101111111001101010010101110101011111111121122221111221121212211222221111222121122121111112121212212212211222211111111111111111111", "positions_angstrom": [[5.554, 1.892, 6.148], [6.562, 4.452, 5.64], [10.26, 9.547, 7.586], [0.335, 1.472, 8.704], [4.855, 10.169, 7.513], [3.696, 0.195, 5.172], [0.714, 6.207, 14.246], [0.95, 10.071, 5.259], [1.084, 8.755, 12.432], [6.982, 8.707, 7.614], [5.445, 3.518, 6.442], [4.031, 7.94, 13.56], [4.743, 1.046, 11.327], [2.313, 3.588, 6.076], [0.058, 5.784, 7.851], [3.616, 6.973, 9.651], [2.002, 5.289, 12.17], [0.138, 5.9, 6.237], [1.889, 1.726, 8.308], [4.706, 8.304, 15.057], [4.656, 7.613, 8.418], [1.992, 6.846, 9.284], [4.966, 7.967, 12.21], [8.101, 3.797, 9.417], [2.177, 0.62, 5.632], [10.296, 10.442, 8.914], [8.087, 4.921, 11.884], [2.12, 0.672, 11.829], [9.359, 2.675, 11.209], [8.821, 9.131, 5.555], [3.919, 3.954, 5.984], [5.776, 3.847, 8.032], [0.394, 7.495, 5.887], [2.238, 0.575, 7.24], [6.264, 9.827, 5.372], [5.983, 0.014, 11.18], [7.304, 8.705, 6.0], [3.239, 1.546, 11.068], [0.819, 5.618, 9.28], [2.915, 4.668, 14.458], [8.899, 0.308, 9.674], [6.328, 5.475, 10.13], [3.964, 7.936, 10.924], [2.735, 4.521, 10.966], [7.601, 5.665, 6.082], [6.919, 4.729, 8.836], [8.872, 1.114, 11.104], [5.766, 9.366, 12.283], [7.612, 5.646, 7.705], [3.872, 5.465, 10.267], [9.173, 5.46, 5.636], [9.982, 0.406, 12.109], [2.057, 3.175, 7.623], [10.387, 9.056, 6.043], [0.747, 9.758, 10.034], [5.102, 0.3, 6.028], [6.502, 5.308, 11.771], [5.566, 8.991, 8.378], [1.68, 4.302, 9.756], [0.88, 10.082, 11.638], [8.98, 4.201, 10.731], [7.103, 7.134, 5.545], [4.805, 6.836, 15.792], [1.957, 2.213, 5.21], [1.428, 4.877, 13.665], [1.336, 4.87, 5.726], [5.954, 9.706, 9.778], [6.077, 6.8, 12.291], [3.252, 3.1, 11.612], [10.065, 5.364, 10.321], [2.943, 1.578, 9.5], [7.323, 0.866, 11.553], [4.98, 3.19, 18.304], [1.395, 4.923, 16.661], [8.338, 7.032, 20.121], [1.321, 7.289, 22.296], [6.493, 7.114, 18.274], [8.249, 4.479, 20.14], [8.321, 5.923, 23.772], [10.072, 4.624, 23.4], [4.824, 2.04, 22.299], [4.824, 5.92, 23.768], [9.97, 5.336, 19.769], [8.205, 1.672, 20.207], [3.267, 5.391, 16.403], [8.541, 8.071, 18.38], [6.57, 9.872, 23.398], [6.574, 4.627, 23.399], [8.357, 1.65, 15.661], [6.539, 0.516, 19.568], [6.57, 8.4, 22.006], [8.312, 4.549, 15.842], [1.32, 2.038, 22.3], [3.249, 6.844, 18.049], [1.32, 8.729, 23.821], [8.319, 0.671, 23.775], [4.762, 8.377, 18.61], [9.834, 0.598, 19.599], [10.069, 9.874, 23.399], [3.072, 3.15, 22.014], [10.072, 3.15, 22.012], [8.318, 8.73, 23.818], [4.825, 3.48, 23.825], [4.683, 1.429, 15.1], [4.914, 4.509, 19.875], [4.759, 7.062, 20.189], [3.24, 4.237, 18.112], [4.818, 0.671, 23.77], [10.072, 8.4, 22.009], [3.071, 8.401, 22.008], [10.377, 9.355, 18.595], [8.321, 7.288, 22.293], [3.046, 5.583, 19.758], [5.973, 9.814, 17.774], [4.82, 7.288, 22.294], [3.072, 4.624, 23.401], [9.802, 1.748, 18.024], [1.322, 5.919, 23.769], [8.107, 9.782, 19.41], [6.662, 5.602, 19.767], [9.792, 4.253, 17.978], [1.313, 4.446, 19.85], [1.354, 8.039, 18.251], [4.912, 4.14, 16.156], [8.322, 3.481, 23.825], [1.058, 7.72, 16.35], [10.069, 5.871, 21.813], [1.322, 1.401, 19.955], [8.322, 2.037, 22.3], [4.874, 1.876, 20.061], [1.321, 3.478, 23.828], [3.064, 0.622, 21.814], [6.578, 1.84, 17.856], [3.071, 5.873, 21.814], [10.067, 0.622, 21.815], [3.216, 0.593, 19.665], [4.821, 8.728, 23.822], [6.568, 0.622, 21.814], [8.31, 3.033, 17.225], [4.865, 9.795, 20.041], [1.318, 0.67, 23.773], [6.573, 5.872, 21.811], [6.574, 3.151, 22.011], [3.07, 9.875, 23.399], [3.459, 9.089, 15.708], [2.847, 0.665, 16.008], [3.471, 1.643, 17.949], [6.089, 9.073, 15.045], [1.203, 10.454, 14.738], [6.76, 5.924, 16.369], [4.58, 3.36, 14.153], [2.845, 9.472, 18.482], [10.1, 5.918, 16.169], [1.375, 2.168, 16.121], [5.693, 4.261, 12.667], [0.57, 3.524, 13.732], [1.664, 8.402, 14.388], [8.381, 7.342, 16.499], [1.191, 3.138, 17.98], [10.472, 1.702, 14.664], [10.144, 6.771, 18.324], [6.447, 0.459, 15.943], [6.718, 4.422, 17.994], [1.535, 7.084, 20.12]]}, "structure_after_r2SCAN": {"cell_angstrom": [10.5, 10.5, 29.0], "elements": "O O O O O O O O O O Si O O Si O Si O Si Si Si O O Si O Si Si O O O O O O O O O Si Si Si Si O O O O Si Si Si Si O O O O O O Si O Si Si Si O Si Si O O O Si O O O O O O O Hf O O Hf O O O Hf Hf O Hf O Hf Hf Hf Hf O Hf O O Hf O O O Hf Hf Hf O O O O O O O O O O O O Hf Hf O Hf Hf O O O Hf O O Hf O O O O O Hf O O O O O O Hf O O Hf O O O O Hf O Yb O O O Yb Yb O Yb O O O Yb O Yb Yb O Yb O O", "tags": "00000010100110011001011100111000000101111111001101010010101110101011111111121122221111221121212211222221111222121122121111112121212212212211222211111111111111111111", "positions_angstrom": [[5.554, 1.892, 6.148], [6.562, 4.452, 5.64], [10.26, 9.547, 7.586], [0.335, 1.472, 8.704], [4.855, 10.169, 7.513], [3.696, 0.195, 5.172], [0.886, 6.245, 14.248], [0.95, 10.071, 5.259], [1.117, 8.753, 12.43], [6.982, 8.707, 7.614], [5.445, 3.518, 6.442], [4.066, 7.99, 13.571], [4.758, 1.025, 11.319], [2.313, 3.588, 6.076], [0.058, 5.784, 7.851], [3.622, 6.962, 9.635], [2.111, 5.31, 12.152], [0.138, 5.9, 6.237], [1.889, 1.726, 8.308], [4.828, 8.329, 15.043], [4.656, 7.613, 8.418], [1.993, 6.84, 9.286], [4.975, 7.956, 12.2], [8.094, 3.796, 9.431], [2.177, 0.62, 5.632], [10.296, 10.442, 8.914], [8.107, 4.946, 11.886], [2.136, 0.67, 11.804], [9.359, 2.676, 11.219], [8.821, 9.131, 5.555], [3.919, 3.954, 5.984], [5.776, 3.847, 8.032], [0.394, 7.495, 5.887], [2.238, 0.575, 7.24], [6.264, 9.827, 5.372], [6.005, 0.004, 11.173], [7.304, 8.705, 6.0], [3.261, 1.538, 11.046], [0.82, 5.618, 9.283], [3.066, 4.706, 14.448], [8.9, 0.31, 9.671], [6.35, 5.508, 10.119], [3.97, 7.905, 10.925], [2.776, 4.512, 10.932], [7.601, 5.665, 6.082], [6.919, 4.729, 8.836], [8.889, 1.111, 11.106], [5.8, 9.338, 12.255], [7.612, 5.646, 7.705], [3.899, 5.441, 10.193], [9.173, 5.46, 5.636], [10.007, 0.395, 12.089], [2.057, 3.175, 7.623], [10.387, 9.056, 6.043], [0.762, 9.757, 10.02], [5.102, 0.3, 6.028], [6.519, 5.306, 11.752], [5.566, 8.991, 8.378], [1.677, 4.297, 9.758], [0.9, 10.076, 11.626], [8.99, 4.203, 10.738], [7.103, 7.134, 5.545], [4.961, 6.837, 15.72], [1.957, 2.213, 5.21], [1.583, 4.908, 13.662], [1.336, 4.87, 5.726], [5.969, 9.705, 9.769], [6.061, 6.771, 12.311], [3.279, 3.09, 11.569], [10.068, 5.367, 10.32], [2.961, 1.566, 9.478], [7.341, 0.857, 11.558], [5.138, 3.261, 18.272], [1.558, 5.013, 16.655], [8.488, 7.113, 20.072], [1.482, 7.361, 22.231], [6.632, 7.188, 18.239], [8.404, 4.568, 20.089], [8.482, 5.996, 23.707], [10.232, 4.696, 23.336], [4.984, 2.112, 22.234], [4.984, 5.993, 23.703], [10.124, 5.417, 19.721], [8.364, 1.737, 20.153], [3.422, 5.435, 16.387], [8.706, 8.154, 18.348], [6.73, 9.945, 23.333], [6.735, 4.7, 23.334], [8.516, 1.711, 15.671], [6.699, 0.594, 19.526], [6.73, 8.472, 21.941], [8.454, 4.608, 15.824], [1.481, 2.11, 22.235], [3.396, 6.917, 17.991], [1.481, 8.801, 23.756], [8.48, 0.743, 23.71], [4.905, 8.454, 18.571], [9.997, 0.669, 19.546], [10.23, 9.947, 23.334], [3.233, 3.222, 21.949], [10.232, 3.222, 21.948], [8.479, 8.802, 23.753], [4.985, 3.552, 23.76], [4.851, 1.424, 15.118], [5.073, 4.599, 19.828], [4.896, 7.146, 20.137], [3.401, 4.296, 18.091], [4.978, 0.743, 23.706], [10.232, 8.472, 21.944], [3.232, 8.473, 21.944], [10.542, 9.425, 18.578], [8.481, 7.36, 22.228], [3.202, 5.661, 19.708], [6.126, 9.872, 17.736], [4.981, 7.361, 22.229], [3.233, 4.696, 23.336], [9.967, 1.823, 17.988], [1.483, 5.992, 23.704], [8.267, 9.878, 19.322], [6.815, 5.676, 19.719], [9.941, 4.33, 17.935], [1.467, 4.545, 19.802], [1.507, 8.109, 18.209], [5.053, 4.157, 16.142], [8.483, 3.553, 23.76], [1.141, 7.822, 16.321], [10.229, 5.944, 21.748], [1.484, 1.48, 19.902], [8.482, 2.11, 22.236], [5.041, 1.956, 20.023], [1.481, 3.55, 23.763], [3.224, 0.694, 21.749], [6.735, 1.904, 17.821], [3.232, 5.945, 21.749], [10.228, 0.694, 21.75], [3.381, 0.668, 19.623], [4.981, 8.801, 23.757], [6.729, 0.695, 21.749], [8.46, 3.112, 17.218], [5.024, 9.877, 19.984], [1.479, 0.742, 23.708], [6.734, 5.944, 21.746], [6.735, 3.223, 21.946], [3.23, 9.948, 23.334], [3.605, 9.084, 15.771], [3.026, 0.676, 16.051], [3.663, 1.705, 17.926], [6.2, 9.114, 15.008], [1.4, 10.504, 14.74], [6.917, 5.99, 16.347], [4.694, 3.349, 14.17], [2.98, 9.556, 18.452], [10.252, 5.98, 16.156], [1.583, 2.223, 16.109], [5.72, 4.214, 12.601], [0.735, 3.549, 13.736], [1.784, 8.452, 14.374], [8.533, 7.4, 16.487], [1.345, 3.212, 17.955], [10.658, 1.731, 14.692], [10.303, 6.852, 18.292], [6.637, 0.49, 15.934], [6.876, 4.486, 17.962], [1.702, 7.168, 20.071]]}, "run_times": ["melt and quench of 2 cells with the learned potential PET-MAD, 64 runs (164 atoms): 2,050 to 5,884 s each on 4 vCPUs (AMD EPYC, Intel Xeon).", "r²SCAN relaxation in VASP, 128 runs (164 atoms): 921 to 14,231 s each on 16 vCPUs (AMD EPYC, Intel Xeon).", "HSE06 single point in VASP, 4 runs (164 atoms): 1,206 to 1,840 s each on 16 vCPUs (AMD EPYC)."]}